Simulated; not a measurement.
{"formula": "Hg4TeSe3", "space_group": "Pmn2_1", "property": "relaxed structure and formation energy", "method": {"name": "r²SCAN+rVV10", "program": "our DFT code", "known_error": "On compounds with a large volume per atom in our tests, it missed measured formation enthalpies by 0.06 eV per atom and volumes by 1.7% on average. Its competing phases and elements may have used one too. Put on one zero, their energies agreed within 0.13 meV per atom in nine of ten, but about one magnetic run in fifty ended in another state."}, "notes": ["The values with spin–orbit coupling rest on a further run, with no atom moved. All the others leave it out. In our tests on six compounds, our DFT code and VASP differed by 0.01 eV per atom on average in the coupling's effect on the formation energy.", "The hull is built from a list of measured and predicted phases of these elements, in the same method. Most of those were relaxed by a learned potential and then loosely by DFT, which in a few left the potential's cell as it was.", "A label such as Hg1 counts that element's sites, in the structure's order.", "Our list of phases has no other structure of this formula, so none was compared.", "Its band edges weren't searched for again with spin–orbit coupling, so its gap with that may be too wide. Its two gaps alone don't show whether spin–orbit coupling has inverted the bands."], "caution": "Some of these results are doubtful; see the notes after them.", "values": {"formation_energy_eV_per_atom": -0.203, "energy_above_hull_meV_per_atom": 27, "cohesive_energy_eV_per_atom": 1.9, "band_gap_eV": 0.0, "states_at_fermi_level_per_eV_per_atom": 0.005, "unenhanced_sommerfeld_coefficient_mJ_per_K2_per_mol_of_atoms": 0.013, "density_g_per_cm3": 7.97, "volume_Å3_per_atom": 30.38, "magnetic_order": "none", "formation_energy_with_spin_orbit_eV_per_atom": -0.217, "band_gap_with_spin_orbit_eV": 0.05, "dimensions_of_bonding": 3, "is_polar": true, "nearest_neighbours_Å": {"Hg–Se": 2.66, "Hg–Te": 2.8}, "neighbours": {"Hg1": "3 Se (1 at 2.66 and 2 at 2.68 Å) and 1 Te at 2.82 Å [HgSe₃Te tetrahedron, angles 106 to 113°]", "Hg2": "3 Se (2 at 2.67 and 1 at 2.68 Å) and 1 Te at 2.81 Å [HgSe₃Te tetrahedron]", "Hg3": "3 Se (2 at 2.66 and 1 at 2.67 Å) and 1 Te at 2.80 Å [HgSe₃Te tetrahedron]", "Te": "4 Hg (2 at 2.80, 1 at 2.81 and 1 at 2.82 Å)", "Se1": "4 Hg (3 at 2.66 and 1 at 2.68 Å)", "Se2": "4 Hg (1 at 2.66, 2 at 2.67 and 1 at 2.68 Å)"}, "lowest_mixture_of_other_formulas": [{"formula": "HgSe", "space_group": "P3_221", "share_of_atoms": 0.75, "formation_energy_eV_per_atom": -0.254, "structure_is_from": "the Materials Project"}, {"formula": "HgTe", "space_group": "F-43m", "share_of_atoms": 0.25, "formation_energy_eV_per_atom": -0.161, "structure_is_from": "the Materials Project"}], "energy_above_that_mixture_meV_per_atom": 27}, "structure": {"cell": {"a": 8.812, "b": 7.63, "c": 7.231}, "sites": [["Hg", "2a", 0, 0.1567, 0], ["Hg", "2a", 0, 0.8169, 0.4821], ["Hg", "4b", 0.2425, 0.661, 0.9761], ["Te", "2a", 0, 0.1645, 0.6102], ["Se", "2a", 0, 0.825, 0.1116], ["Se", "4b", 0.2473, 0.3343, 0.1078]], "relaxed_in": "r²SCAN+rVV10", "before_relaxation": {"source": "a calculated one from the Alexandria database", "space_group": "Pmn2_1", "cell": {"a": 8.987, "b": 7.782, "c": 7.365}, "sites": [["Hg", "2a", 0, 0.1592, 0], ["Hg", "2a", 0, 0.8182, 0.4826], ["Hg", "4b", 0.2426, 0.6612, 0.9791], ["Te", "2a", 0, 0.1645, 0.6107], ["Se", "2a", 0, 0.8266, 0.1116], ["Se", "4b", 0.2481, 0.3344, 0.1094]]}}, "notes_on_the_results": {"notes": ["A learned potential took the relaxation's first steps, and DFT finished it. Its relaxation looked for no distortion of lower symmetry, except any that an order of spins or orbitals brings. A separate calculation of its harmonic phonons, in the same method, gave an imaginary mode. That may mean that the crystal would distort at 0 K, but in a metal or a magnet it can also be only an error of that calculation. These values are for the structure as given.", "The states at the Fermi level are averaged over about 0.1 eV. The mesh of k-points doesn't resolve so few, so they and the Sommerfeld coefficient are only rough.", "Through its 1 Te and 3 Se, each Hg shares corners with 12 Hg (Hg–Se/Te–Hg 107 to 111°).", "The formation energy is relative to solid Hg, trigonal Te and trigonal Se.", "The HgSe in the mixture lies 24 meV per atom below its usual form, which is in space group F-43m (COD 9000047).", "The relaxed crystal is itself among the listed phases, one from Alexandria.", "No lower state came from starting with parallel spins.", "Any gap is under 0.05 eV, as the valence and conduction bands touch or nearly do. They are at most 0.01 eV apart.", "Its bands, in r²SCAN+rVV10, touch or overlap only slightly, and that functional can close a real gap."]}, "run_times": {"relaxation_and_ground_state": ["The learned potential PET-MAD, first guess at the structure, which DFT may not use (16 atoms): 11 s on 4 vCPUs (Intel Xeon).", "Our DFT code, r²SCAN+rVV10 single point, 5 runs (16 atoms): from 30 s (72 k-points, light settings) to 73 s (72 k-points, spin-polarised, light settings) on 4 vCPUs, summing to 4.1 min.", "Our DFT code, r²SCAN+rVV10 relaxation (16 atoms, 96 k-points, 5 steps): 2.3 min on 4 vCPUs (Intel Xeon 6975P-C).", "Our DFT code, r²SCAN+rVV10 single point with band energies, 3 runs (16 atoms, 96 k-points): from 74 s (bands at 8 k-points) to 2.3 min (bands at 114 k-points) on 4 vCPUs, summing to 5.0 min.", "Our DFT code, r²SCAN+rVV10 single point with density of states (16 atoms, 54 k-points, 432-point k-mesh for the density of states): 5.5 min on 4 vCPUs (Intel Xeon Platinum 8259CL).", "Our DFT code, r²SCAN+rVV10+SOC single point with density of states (16 atoms, 54 k-points, 432-point k-mesh for the density of states): 9.1 min on 16 vCPUs (AMD EPYC 9R45).", "Our DFT code, r²SCAN+rVV10+SOC single point with band energies (16 atoms, 54 k-points, bands at 12 k-points): 1.8 min on 4 vCPUs (AMD EPYC 9R45).", "Together these used 3.7 vCPU-hours."]}}